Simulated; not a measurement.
{"formula": "Na2Ca3HfO6", "space_group": "C2/m", "property": "relaxed structure and formation energy", "method": {"name": "r²SCAN", "program": "dft", "known_error": "On oxides and halides in our tests, it missed measured formation enthalpies by 0.07 eV per atom and volumes by 1% on average. Its competing phases and elements may have used any of our builds. Put on one zero, their energies agreed within 0.13 meV per atom in nine of ten, but about one magnetic run in fifty ended in another state."}, "notes": ["A learned potential took the relaxation's first steps, and DFT finished it. No distortion of lower symmetry was looked for, except any that an order of spins or orbitals brings, so the crystal may be unstable against one.", "The values with spin–orbit coupling rest on a further run, with no atom moved. All the others leave it out.", "The hull is built from a list of measured and predicted phases of these elements, in the same method. Most of those were relaxed by a learned potential and then loosely by DFT, which in a few left the potential's cell as it was.", "In our tests the cohesive energies of 22 transition metals missed by 0.4 eV per atom on average, and a compound carries its elements' errors in proportion.", "A label such as Ca1 counts that element's sites, in the structure's order.", "The formation energy is relative to bcc Na, fcc Ca, hcp Hf and O₂ molecules.", "Our list of phases has no other structure of this formula, so none was compared.", "The gap in r²SCAN is typically 20 to 30% too narrow, by our tests."], "values": {"formation_energy_eV_per_atom": -3.002, "energy_above_hull_meV_per_atom": 31, "cohesive_energy_eV_per_atom": 5.65, "band_gap_eV": 4.57, "gap_is_direct": false, "least_direct_gap_eV": 4.8, "density_g_per_cm3": 4.74, "volume_Å3_per_atom": 12.87, "magnetic_order": "none", "formation_energy_with_spin_orbit_eV_per_atom": -3.001, "band_gap_with_spin_orbit_eV": 4.55, "least_direct_gap_with_spin_orbit_eV": 4.79, "dimensions_of_bonding": 3, "is_polar": false, "nearest_neighbours_Å": {"Hf–O": 2.12, "Ca–O": 2.29, "Na–O": 2.4}, "neighbours": {"Na": "6 O (2 at 2.40, 2 at 2.42 and 2 at 2.43 Å) [NaO₆ octahedron, angles 79 to 96°]", "Ca1": "6 O (4 at 2.29 and 2 at 2.59 Å) [CaO₆ octahedron, uneven bonds, angles 81 to 99°]", "Ca2": "6 O (2 at 2.30, 2 at 2.33 and 2 at 2.50 Å) [CaO₆ octahedron, angles 80 to 95°]", "Hf": "6 O (2 at 2.12 and 4 at 2.15 Å) [HfO₆ octahedron]", "O1": "1 Hf at 2.12 Å, 3 Ca (2 at 2.33 and 1 at 2.59 Å) and 2 Na at 2.40 Å", "O2": "1 Hf at 2.15 Å, 3 Ca (1 at 2.29, 1 at 2.30 and 1 at 2.50 Å) and 2 Na at 2.42 and 2.43 Å"}, "shortest_distances_of_other_pairs_Å": {"Na–Ca": 3.27, "Ca–Ca": 3.28, "Ca–Hf": 3.28, "Na–Na": 3.3, "Na–Hf": 3.34}, "lowest_mixture_of_other_formulas": [{"formula": "CaO", "space_group": "Fm-3m", "share_of_atoms": 0.5, "formation_energy_eV_per_atom": -3.219, "structure_is_from": "the Materials Project"}, {"formula": "Na2HfO3", "space_group": "C2/c", "share_of_atoms": 0.5, "formation_energy_eV_per_atom": -2.848, "structure_is_by_analogy": true}], "energy_above_that_mixture_meV_per_atom": 31}, "structure": {"cell": {"a": 5.818, "b": 9.985, "c": 5.668, "beta": 110.29}, "sites": [["Na", "4g", 0, 0.1653, 0], ["Ca", "2c", 0, 0, 0.5], ["Ca", "4h", 0, 0.3286, 0.5], ["Hf", "2b", 0, 0.5, 0], ["O", "4i", 0.286, 0, 0.2365], ["O", "8j", 0.2287, 0.3512, 0.2429]], "relaxed_in": "r²SCAN", "before_relaxation": {"source": "a calculated one from the Alexandria database", "space_group": "C2/m", "cell": {"a": 5.888, "b": 10.092, "c": 5.721, "beta": 110.53}, "sites": [["Na", "4g", 0, 0.1656, 0], ["Ca", "2c", 0, 0, 0.5], ["Ca", "4h", 0, 0.3296, 0.5], ["Hf", "2b", 0, 0.5, 0], ["O", "4i", 0.2879, 0, 0.2349], ["O", "8j", 0.2275, 0.3522, 0.2434]]}}, "notes_on_the_results": {"notes": ["Through its 6 O, Na shares edges with 3 Na, 6 Ca and 3 Hf, and corners with 6 Ca. Through its 6 O, each Ca shares edges with 4 Na, 6 Ca and 2 Hf, and corners with 4 Na and 2 Hf. Through its 6 O, Hf shares edges with 6 Na and 6 Ca, and corners with 6 Ca.", "No moments survive from a start with parallel spins.", "The band gap is indirect, from Γ to the zone-boundary point k = (0, 1, 0). The least direct gap lies at the zone-boundary point k = (0, 1, 0). Here k is in the reciprocal axes of the conventional cell."]}, "run_times": {"relaxation_and_ground_state": ["The learned potential PET-MAD, first guess at the structure, which DFT may not use (12 atoms): 16 s on 4 vCPUs (AMD EPYC).", "r²SCAN single point, 3 runs (12 atoms): from 11 s (36 k-points) to 22 s (4×4×4 k-mesh, spin-polarised) on 4 vCPUs (Intel Xeon), summing to 54 s.", "r²SCAN relaxation (12 atoms, 4×4×4 k-mesh, 5 steps): 24 s on 4 vCPUs (Intel Xeon).", "r²SCAN single point with band energies (12 atoms, 4×4×4 k-mesh, bands at 147 k-points): 10 s on 16 vCPUs (Intel Xeon).", "r²SCAN single point with band energies, 2 runs (12 atoms, 4×4×4 k-mesh): 13 s (bands at 33 k-points) and 15 s (bands at 21 k-points) on 4 vCPUs (Intel Xeon).", "r²SCAN+SOC single point with band energies (12 atoms, 36 k-points, bands at 11 k-points): 10 s on 16 vCPUs (Intel Xeon).", "Together these used 13 vCPU-minutes."]}}